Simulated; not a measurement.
{"formula": "TlCeIn2Br6", "space_group": "R3", "property": "effective masses", "method": {"name": "r²SCAN+U without spin–orbit coupling or phonons, as the bare bands' conductivity masses, averaged over each edge's carriers at 300 K", "program": "The DFT code and BoltzTraP2 26.3.1"}, "notes": ["A carrier's mass is the harmonic mean over directions.", "The distance to the next band is the least at one k-point, among the states within 0.1 eV of the edge.", "A density-of-states mass is that of one band with both spins which would hold as many carriers.", "Spin–orbit coupling on its heavy atoms can change the masses markedly.", "The moments are held in their order, which a real crystal may have lost at 300 K. Another order, even of nearly the same energy, can halve or double a heavy mass.", "Values are capped at 50 mₑ. A heavier mass is only rough, and the interpolation's noise can make it far too light.", "These masses can depend strongly on the U, and with the same U two codes differed by a quarter in one of our tests. Real carriers in such a crystal may hop as small polarons, which are left out.", "Coordinates of k are in the reciprocal axes of the conventional cell.", "The remaining notes are on the crystal's structure and ground state.", "In our tests on UO₂, CeO₂ and CeF₃, the gap in r²SCAN+U was about 1 to 3 eV too narrow (against the measured gaps in Chen and Kaltsoyannis, J. Phys. Chem. C 126, 11426, 2022; Lukens et al., Chemical Science, 2023; and Itoh et al., Journal of Luminescence, 2009).", "r²SCAN+U can choose the wrong magnetic order, or give one to a crystal that really has none."], "caution": "Some of these results are doubtful; see the notes after them.", "values": {"electron_mass_mₑ": "over 50", "electron_density_of_states_mass_mₑ": 27, "effective_density_of_conduction_states_at_300_K_per_cm3": 3.5e+21, "conduction_bottom_at": "zone-boundary point k = (0, 0.5, 1)", "distance_to_the_next_conduction_band_of_its_spin_eV": 0.0, "distance_to_the_conduction_bottom_of_the_other_spin_eV": 0.86, "hole_mass_mₑ": "over 50", "hole_masses_by_direction_mₑ": {"in the ab plane": "over 50", "along c": "over 50"}, "hole_density_of_states_mass_mₑ": 18, "effective_density_of_valence_states_at_300_K_per_cm3": 2e+21, "valence_top_at": "Γ", "distance_to_the_next_valence_band_of_its_spin_eV": 0.24, "distance_to_the_valence_top_of_the_other_spin_eV": 0.23}, "structure": {"cell": {"a": 8.285, "c": 20.172}, "sites": [["Tl", "3a", 0, 0, 0], ["Ce", "3a", 0, 0, 0.4875], ["In", "3a", 0, 0, 0.2775], ["In", "3a", 0, 0, 0.7889], ["Br", "9b", 0.0039, 0.3978, 0.2268], ["Br", "9b", 0.0638, 0.6688, 0.0593]], "relaxed_in": "r²SCAN+U (U = 1 eV on Ce)", "starting_structure": "a calculated one from the Alexandria database"}, "ground_state": {"method": "r²SCAN+U", "program": "dft", "energy_above_hull_meV_per_atom": 50, "magnetic_order": "ferromagnetic", "kind_of_order_is_decided_in_this_method": false}, "notes_on_the_results": {"notes": ["Electrons, whose edge lies at the zone-boundary point k = (0, 0.5, 1): 150 mₑ in all directions. Their density-of-states mass, that of one band with both spins which would hold as many carriers as all their valleys do, is 26.9 mₑ. At the edge's own wavevector, the next band of its spin lies 0.01 eV higher. Among the states within 0.1 eV of the edge, that vertical distance falls to zero. The other spin's edge lies about 0.86 eV higher.", "The valence band comes within 0.02 eV of its top at the zone-boundary point k = (0, 0.5, 1) too.", "Holes, whose edge lies at Γ: 1400 mₑ in the ab plane and 14000 along c, with a harmonic mean of 2100. Their band comes within 0.02 eV of that edge at the zone-boundary point k = (0, 0.5, 1), where the gap counts as direct. Their density-of-states mass, that of one band with both spins which would hold as many carriers as all their valleys do, is 18.4 mₑ. At the edge's own wavevector, the next band of its spin lies 0.24 eV lower. Among the states within 0.1 eV of the edge, that vertical distance is no smaller. The other spin's edge lies about 0.23 eV lower.", "HSE06 puts the conduction bottom at zone-boundary point k = (0.5, 0, 0.5), so the electrons' masses may differ from these.", "HSE06 puts the valence top in the other spin, so the holes' masses may differ from these.", "The gap of these bands, 2.12 eV, is well under HSE06's, 3.85, so their edges may be other states than the real ones, or have other shapes.", "The conduction band may be cerium's 4f, which r²SCAN misplaces.", "The interpolation failed our checks on a uniform k-mesh of 125 points, so these masses are from one of 343, with any finer points near the band edges.", "The remaining notes are on the crystal's structure and ground state.", "The magnetic order is undecided, since the lowest states are too close to rank with confidence. The spins lie 8.3 Å or more apart and hardly couple, so they would be paramagnetic at all but the lowest temperatures."], "on_the_method": {"known_error": "We have no test on magnets or on bands as narrow as its electrons' and holes', whose masses depend strongly on the functional and the U, and whose real carriers often hop as small polarons."}}, "run_times": {"this_property": ["r²SCAN+U single point with band energies, 10 runs (10 atoms, 128 k-points, spin-polarised): from 34 s (bands at 1 k-point) to 3.0 min (bands at 320 k-points) on 16 vCPUs (Intel Xeon), summing to 15 min.", "BoltzTraP2, band interpolation and Boltzmann transport, 2 runs (10 atoms, 8 bands): 3 s (31 irreducible k-points) and 4 s (102 irreducible k-points) on 4 vCPUs (Intel Xeon).", "Together these used 4.1 vCPU-hours."]}}